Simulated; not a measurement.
{"formula": "Mg2CdTe3", "space_group": "Cc", "property": "point defect", "of": {"defect": "Li on Mg's site", "site": ["Mg", "4a", 0.0017, 0.2495, 0.5001]}, "method": {"name": "r²SCAN+rVV10 supercell at one k-point, searched from several starting structures in PBEsol, corrected for its size, and set against HSE06's band edges", "program": "VASP 6.6.1, with our DFT code for the band edges and the permittivity, and pydefect 0.10.1 for the correction", "known_error": "Twenty-four acceptors' levels were 0.26 eV from measured ones on average, and mostly too deep, and localised holes were up to 0.8 eV too deep; formation energies were 0.5 eV off for Schottky and Frenkel pairs, nearly all in halides, and a like calculation of neutral oxygen vacancies was 0.8 eV off."}, "notes": ["The remaining notes are on the crystal's structure and ground state.", "The gap in r²SCAN+rVV10 is typically 20 to 30% too narrow, by our tests.", "With spin–orbit coupling a gap in r²SCAN+rVV10 is usually too narrow, so it needn't be nearer the real one than the gap without."], "caution": "Some of these results are doubtful; see the notes after them.", "structure": {"cell": {"a": 7.914, "b": 13.713, "c": 7.921, "beta": 109.45}, "sites": [["Mg", "4a", 0, 0.0831, 0], ["Mg", "4a", 0.0017, 0.2495, 0.5001], ["Cd", "4a", 0.0016, 0.4161, 1.0007], ["Te", "4a", 0.3733, 0.0853, 0.122], ["Te", "4a", 0.3748, 0.2524, 0.6272], ["Te", "4a", 0.3806, 0.4166, 0.1272]], "relaxed_in": "r²SCAN+rVV10", "starting_structure": "a calculated one from the Alexandria database"}, "values": {"host_band_gap_eV": 2.71, "stable_charges": [0, -1], "further_charges_may_be_stable": true, "transition_levels": [{"charges": "0/-1", "above_valence_band_eV": 0.51, "below_conduction_band_eV": 2.2, "kind": "hole localised at the defect"}], "formation_energy_with_fermi_level_at_valence_band_top_eV": {"0": 1.04, "-1": 1.55}, "formation_energy_with_fermi_level_in_mid_gap_eV": 0.2, "growth_for_these_energies": {"favours_the_defect": "most", "chemical_potentials_from_elements_at_0_K_eV": {"Li": -1.72, "Mg": -1.97}, "in_equilibrium_with": ["solid CdTe from the Materials Project", "solid Li₂Te from the Materials Project", "solid MgTe₂ from the Materials Project"]}, "unpaired_electrons": {"0": 1, "-1": 0}, "capture_of_a_carrier": {"charge_before": 0, "captures": "electron", "zero_phonon_line_eV": 2.2, "relaxation_energy_eV": 0.44, "mean_phonon_energy_meV": 23, "huang_rhys_factor": 19.0, "classical_barrier_to_nonradiative_capture_eV": 1.76, "emission_peak_if_radiative_eV": 1.76, "emission_width_at_300_K_eV": 0.37}}, "ground_state": {"method": "r²SCAN+rVV10", "program": "our DFT code", "energy_above_hull_meV_per_atom": 2, "magnetic_order": "none"}, "notes_on_the_results": {"notes": ["Charges from +1 to −1 were calculated, in a supercell of 48 atoms whose images lie 12.1 Å apart. There, at one mean-value k-point, away from Γ, VASP relaxed nine defect structures with PBEsol, and then, with r²SCAN+rVV10, the best at each charge that the defect held. A relaxation stops, often at its first step in the second functional, once it is predicted to gain under 4 meV more in the first or 8 meV in the second, and that gain is counted. One that runs out of steps may have up to 50 meV left. The size correction (after Kumagai and Oba) uses a static permittivity of 8.1 to 8.2 by axis. Of two sites it is on the one that is lowest at a charge of −1, by 0.00 eV in PBEsol. Its other charges were started only there, and on another site its levels may differ.", "Aligned by the mean electrostatic potential, HSE06's valence-band top lies 0.26 eV below r²SCAN+rVV10's, and its conduction-band bottom 0.06 eV above r²SCAN+rVV10's, whose gap is 2.39 eV with the supercell's settings. These values leave out spin–orbit coupling, which narrows the ground state's gap by 0.26 eV. Unless it is said below, a deep level stays put while those edges move, so its depth changes by that edge's shift.", "At the level (0/−1) the hole is localised on a single Te (one with 1 Cd, 1 Li and 2 Mg neighbours). Its energy is taken from the orbital that it empties, in the distorted cell with that orbital filled, since r²SCAN would spread it out, and moves with the valence-band top from r²SCAN to HSE06. It isn't known whether the defect can turn positive, since no starting structure put a second hole into the first one's distortion.", "At a charge of −1, it has 4 Te at 2.72 Å, where Mg had 4 Te at 2.79 Å. At a charge of 0 the defect has the localised hole. 58% of its orbital is on one Te, with 6% on another Te, 4.4 Å away. The first Te's bond to Li, of 2.72 Å, lengthens by 0.51 Å, its 2 bonds to Mg, of 2.75 Å, lengthen by 0.08 Å, and its bond to Cd, of 2.80 Å, lengthens by 0.08 Å. The Te moves 0.38 Å relative to those neighbours.", "These energies put the crystal 2 meV per atom above its competing phases of other formulas, which is within the functional's error, so it is taken as level with them, which narrows the chemical potentials' range or fixes them.", "At a charge of 0 the defect can capture an electron from the conduction-band bottom, which frees 2.20 eV. The atoms then move, by 5.2 amu^½ Å in mass-weighted distance, and give 0.44 eV to phonons, so the emission peaks at 1.76 eV. Of that relaxation, 0.07 eV is the correction for the cell's size, mostly for the ions' polarisation beyond it. The motion and its forces are only those within the cell. By the forces that set off that motion, the phonons' mean energy is 23 meV, and so the Huang–Rhys factor is 19. That makes the band 0.24 eV wide at half its height in the cold, and 0.37 eV at 300 K. The two states' parabolas cross 1.8 eV up, which is the classical barrier to capture without light. Any error in HSE06's gap passes into these energies. Stiff modes rule the phonons' mean energy, so the Huang–Rhys factor is a lower bound. In our tests in GaN, this method's emission peaks were 0.15 to 0.9 eV too low.", "These further numbers aren't settled. A state at a charge of +1 isn't counted, since this method can't put a further, loosely held hole on the same footing as the trapped first one. If it is counted, then by r²SCAN+rVV10's own states, at +1 and −1, without the trapped one, (+1/−1) lies 0.20 eV above the valence-band top.", "With the Fermi level less than 1.16 eV below the conduction-band bottom its energy is below zero, so it would form until it had pushed the Fermi level back.", "Only the nearest neighbours are listed, so longer bonds may be left out. HSE06 often makes so wide a gap too narrow, by a few tenths of an eV or, in the widest, by over 2 eV, so levels may lie further from one edge or both than is given, and one just inside the true gap may be missed. The edges' error also passes into the formation energies of charged states, and of those with a shallow or localised carrier."]}, "run_times": {"this_property": ["Our DFT code, r²SCAN single point, 2 runs (12 atoms): 36 s (3×3×3 k-mesh) and 56 s (96 k-points) on 4 vCPUs (Intel Xeon Platinum 8488C).", "Our DFT code, r²SCAN single point with band energies, 3 runs (12 atoms): from 12 s (3×3×3 k-mesh, bands at 5 k-points) to 37 s (3×3×3 k-mesh, bands at 80 k-points) on 4 vCPUs (AMD EPYC), summing to 81 s.", "Our DFT code, HSE06 single point with band energies (12 atoms, 3×3×3 k-mesh, bands at 1 k-point): 86 s on 16 vCPUs (AMD EPYC).", "Our DFT code, r²SCAN DFPT Γ-point phonons, permittivity and Born charges with their ground state (12 atoms, 36 k-points, further k-points of its own for the field's response): 77 s on 16 vCPUs (AMD EPYC).", "pydefect, finite-size charge corrections, 15 runs: 2 to 3 s each on 4 vCPUs (AMD EPYC), summing to 38 s.", "Its runs, timed or not, include those on the perfect crystal, and any on an element, but not those behind its hull of competing phases."]}}